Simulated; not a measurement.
{"formula": "Li2SnSe3", "space_group": "Cc", "property": "second-order optical susceptibility", "method": {"name": "r²SCAN perturbation theory to third order, for the electrons at low frequency with the ions held, on the structure from r²SCAN+rVV10", "program": "The DFT code, with our own scripts for the figures over directions", "known_error": "In our tests on 17 crystals with gaps over 1.5 eV in r²SCAN, a main entry was typically 15% from the one measured with infrared light and at worst 3 times it, in NaNO₂, and small entries were far rougher."}, "notes": ["The response has local fields but no excitons, and keeps r²SCAN's own gap, which is about 1.7 eV on its k-mesh, though a mesh can miss the band edges.", "d is half of χ⁽²⁾, in Voigt's notation with x along a, y along b and z normal to both. Symmetry, and Kleinman's at low frequency, gives the entries that aren't listed, and all change sign in the inverted crystal.", "A powder's d is Kurtz and Perry's root mean square over orientations, which ignores phase matching. The largest d is a size, without its sign.", "Where a cation has a lone pair, as Pb, Bi and Sn can, r²SCAN can greatly overstate the polar distortion, as it did in PbTiO₃ and Sn₂P₂S₆.", "The values leave out spin–orbit coupling.", "The remaining notes are on the crystal's structure and ground state.", "The gap in r²SCAN+rVV10 is typically 20 to 30% too narrow, by our tests."], "structure": {"cell": {"a": 12.522, "b": 7.21, "c": 7.826, "beta": 120.98}, "sites": [["Li", "4a", 0, 0.0658, 0], ["Li", "4a", 0.1739, 0.4123, 0.5264], ["Sn", "4a", 0.3172, 0.0852, -0.0068], ["Se", "4a", 0.1235, 0.0972, 0.3746], ["Se", "4a", 0.2921, 0.4174, 0.897], ["Se", "4a", 0.4575, 0.0797, 0.3828]], "relaxed_in": "r²SCAN+rVV10", "starting_structure": "a measured one from the Crystallography Open Database"}, "values": {"powder_d_pm_per_V": 13.6, "largest_d_with_pump_and_harmonic_polarised_alike_pm_per_V": 31.1, "light_polarised_for_that_d": "at θ = 10° from z and φ = 0° from x", "d_pm_per_V": {"d33": 29.2, "d11": 8.43, "d13": 7.14, "d32": -6.73, "d31": -4.77, "d12": -2.72}, "refractive_indices_for_light_polarised": {"at θ = 66° from z and φ = 0° from x": 2.226, "along b": 2.279, "at θ = 24° from z and φ = 180° from x": 2.337}, "miller_ratio_pm_per_V": 0.183}, "ground_state": {"method": "r²SCAN+rVV10", "program": "dft", "energy_above_hull_meV_per_atom": 0, "magnetic_order": "none"}, "notes_on_the_results": {"notes": ["Miller's ratio is the powder's d over the cube of the mean linear susceptibility. The run bounds its own numerical error at 0.04 pm/V in an entry of d."]}, "run_times": {"this_property": ["r²SCAN DFPT Raman tensors and χ⁽²⁾ with their ground state (12 atoms, 48 k-points, 6×6×6 k-mesh for the density and further k-points of its own for the field's response): 4.5 min on 16 vCPUs (AMD EPYC)."]}}